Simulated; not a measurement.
{"subject": "Segregation of As in place of Si to the metastable form of the coincidence interface of Si-terminated NiSi2(111) with N-terminated TiN(111)", "series": ["Guests in place of Si at the metastable form of the coincidence interface of Si-terminated NiSi2(111) with N-terminated TiN(111), in which the guest changes", "As in place of Si at the interfaces of NiSi2 (fluorite), in which the other material or the faces that meet changes"], "method": "Plane-wave PAW r²SCAN, at a cutoff of 510 eV, with no spin–orbit coupling, zero-point energy or entropy. The periodic cell has 192 sites and one guest for every 0.88 nm² of the interface, 10.1 Å from its images. Its size is fixed, and its second interface, whose atoms are held, is 16.1 Å away across the NiSi2. The learned potential PET-MAD proposed forms at the interface from 85 starts. r²SCAN relaxed 10 of those forms, mostly the likeliest to be lowest. The perfect crystal, in a cell of 96 sites, was searched likewise. Throughout, the perfect crystal included, the guest replaces one Si atom. It may prefer another sort of site, which isn't compared here. A guest beside a vacancy wasn't tried, and a large one may lie lower there. Nor was it tried on the sites of the TiN or inside that, where it may lie lower. Relaxations ran to 0.015 eV/Å, looser than the program's default, on 4 k-points with a Gaussian smearing of 0.25 eV. Each energy is a single point on 27 k-points, at a smearing of 0.15 eV, with a search for lower electronic states, extrapolated to no smearing. In those the program solves a few k-points and interpolates to the rest, which isn't its default, and the search's trials take a coarser mesh. The other cells' meshes are about as dense. The other methods are such single points on r²SCAN's lowest structures, scaled to their own volume of NiSi2: PBEsol (480 eV, lengths × 1.0007) and RPBE (480 eV, lengths × 1.0174). Neighbours are an element's atoms up to 1.25 times as far as its nearest. A segregation energy is a form's energy less that of the guest's lowest form in the perfect crystal, so a negative one means that the interface binds it. Whether the guest would dissolve or precipitate isn't tested.", "known_errors": "In our tests on 6 cases at interfaces, twice the area moved the lowest segregation energy by 0.04 eV on average (8% of the mean size, and at most 0.11 eV), and the change in the work of separation by 0.07 eV on average (8% of the mean size, and at most 0.18 eV). Harder searches on other potentials found a form over 0.05 eV lower, in the bulk or at the interface, in none of 20 random cases, and on the faces in 4 of 20. None of those tests had a compound wire or SiO2. ", "lab_check": "Too few measurements could be compared to pass or fail our segregation energies at interfaces. Against the only one, a loosely measured enthalpy at Al's interface with Al₂O₃, r²SCAN bound the guest too weakly, by 57% of the measured size.", "clean_interface": {"method": "r²SCAN", "surface_cells_of_wire_and_partner": [7, 12], "angle_between_their_shortest_lattice_vectors_deg": 10.9, "wire_strain_percent": 0, "partner_principal_strains_percent": [-2.8, -2.8], "wire_thickness_A": 16.1, "partner_thickness_A": 8.8, "wire_atoms_in_a_full_layer": 21, "wire_atoms_added_at_the_interface": 3, "wires_outer_layers": [{"atoms": 4, "spacing_from_the_partners_first_layer_A": 0.84}, {"atoms": 20, "spacing_from_the_partners_first_layer_A": 2.89}], "pairs_across_the_interface": {"Ni-N": {"shortest_A": 2.85}, "Ni-Ti": {"shortest_A": 3.93}, "Si-N": {"shortest_A": 1.74, "within_2.18_A": {"pairs_per_nm2": 18.2, "mean_A": 1.81}}, "Si-Ti": {"shortest_A": 2.69, "within_3.25_A": {"pairs_per_nm2": 15.9, "mean_A": 2.83}}}, "a_layer_of_the_wire": "It has 3 planes, over which its values are means. The outermost plane is 1.34 Å from the partner's first layer.", "parted_face": "The faces keep the interface's own arrangement or number of atoms, so they aren't both perfect.", "work_of_adhesion_against_a_perfect_face_J_m2": 2.2, "work_of_parting_one_layer_within_the_wire_J_m2": 2.13, "found_by": "learned potentials' searches over translations and the number of the wire's formula units, with the lowest forms relaxed in r²SCAN. The orientation and termination were chosen, and the interface was kept sharp."}, "doubts": ["Some of these results are doubtful; see the notes after them."], "in_the_perfect_crystal": [{"form": "in place of Si", "r²SCAN": {"site_without_the_guest": {"neighbours": "4 Ni at a mean 2.33 Å and 6 Si at a mean 2.69 Å", "Voronoi_volume_A3": 14.0}, "guest_to_neighbours_A": {"Ni": [2.41, 2.41, 2.41, 2.41], "Si": [2.75, 2.75, 2.75, 2.75, 2.75, 2.75]}, "guest_Voronoi_volume_A3": 15.2, "largest_move_of_the_host_A": 0.08, "guest_Bader_charge_e": -0.15}}], "at_the_interface": [{"form": "in place of Si, 2.9 Å from the plane (the roomiest site)", "such_places_per_nm2": 1.14, "r²SCAN": {"site_without_the_guest": {"neighbours": "4 Ni at a mean 2.34 Å and 5 Si at a mean 2.74 Å", "Voronoi_volume_A3": 15.1}, "guest_to_neighbours_A": {"Ni": [2.29, 2.37, 2.44, 2.46], "Si": [2.62, 2.71, 2.82, 2.98, 3.01, 3.23]}, "guest_Voronoi_volume_A3": 16.1, "largest_move_of_the_host_A": 0.11, "guest_Bader_charge_e": -0.16, "segregation_energy_eV": -0.44}}, {"form": "in place of Si, 1.1 Å from the plane", "such_places_per_nm2": 1.14, "r²SCAN": {"site_without_the_guest": {"neighbours": "1 N at a mean 1.79 Å and 3 Ni at a mean 2.41 Å", "Voronoi_volume_A3": 14.0}, "guest_to_neighbours_A": {"N": [1.97], "Ni": [2.34, 2.43, 2.55], "Si": [2.7, 2.75, 3.04]}, "guest_Voronoi_volume_A3": 15.0, "largest_move_of_the_host_A": 0.13, "guest_Bader_charge_e": 0.32, "segregation_energy_eV": -0.34}}, {"form": "in place of Si, 1.9 Å from the plane", "such_places_per_nm2": 1.14, "r²SCAN": {"site_without_the_guest": {"neighbours": "3 Ni at a mean 2.24 Å, 5 Si at a mean 2.52 Å and 3 N at a mean 3.13 Å", "Voronoi_volume_A3": 13.4}, "guest_to_neighbours_A": {"Ni": [2.25, 2.32, 2.35], "Si": [2.41, 2.47, 2.61, 2.66, 2.72], "N": [2.91, 3.08, 3.15]}, "guest_Voronoi_volume_A3": 14.1, "largest_move_of_the_host_A": 0.11, "guest_Bader_charge_e": -0.41, "segregation_energy_eV": -0.33}}, {"form": "in place of Si, 2.9 Å from the plane", "such_places_per_nm2": 1.14, "r²SCAN": {"site_without_the_guest": {"neighbours": "5 Ni at a mean 2.34 Å and 5 Si at a mean 2.82 Å", "Voronoi_volume_A3": 13.7}, "guest_to_neighbours_A": {"Ni": [2.3, 2.33, 2.34, 2.44, 2.47], "Si": [2.65, 2.78, 2.83, 3.08, 3.1]}, "guest_Voronoi_volume_A3": 14.5, "largest_move_of_the_host_A": 0.12, "guest_Bader_charge_e": -0.21, "segregation_energy_eV": -0.31}}, {"form": "in place of Si, 1.1 Å from the plane", "such_places_per_nm2": 1.14, "r²SCAN": {"site_without_the_guest": {"neighbours": "1 N at a mean 1.81 Å and 3 Ni at a mean 2.42 Å", "Voronoi_volume_A3": 13.8}, "guest_to_neighbours_A": {"N": [2.03], "Ni": [2.31, 2.42, 2.55], "Si": [2.71, 2.78, 2.96, 3.1]}, "guest_Voronoi_volume_A3": 14.8, "largest_move_of_the_host_A": 0.14, "guest_Bader_charge_e": 0.28, "segregation_energy_eV": -0.29}}, {"form": "in place of Si, 1.2 Å from the plane", "such_places_per_nm2": 1.14, "r²SCAN": {"site_without_the_guest": {"neighbours": "1 N at a mean 1.79 Å and 3 Ni at a mean 2.39 Å", "Voronoi_volume_A3": 13.8}, "guest_to_neighbours_A": {"N": [1.96], "Ni": [2.33, 2.35, 2.54], "Si": [2.67, 2.93, 2.95, 3.05]}, "guest_Voronoi_volume_A3": 14.8, "largest_move_of_the_host_A": 0.13, "guest_Bader_charge_e": 0.32, "segregation_energy_eV": -0.28}}, {"form": "off its site, 0.8 Å from the plane, with one Si site (the tightest) left empty 1.7 Å away", "such_places_per_nm2": 1.14, "r²SCAN": {"site_without_the_guest": {"neighbours": "3 N at a mean 1.80 Å, 1 Ni at a mean 2.25 Å and 3 Si at a mean 2.75 Å", "Voronoi_volume_A3": 9.8}, "guest_off_that_site_A": 1.69, "guest_to_neighbours_A": {"N": [1.83], "Si": [2.32, 2.53, 2.72], "Ni": [2.44, 2.52, 2.72]}, "guest_Voronoi_volume_A3": 12.7, "largest_move_of_the_host_A": 0.38, "guest_Bader_charge_e": 0.21, "segregation_energy_eV": 1.5}}], "lowest_form": {"segregation_energy_eV": {"r²SCAN": -0.44, "PBEsol": -0.4, "RPBE": -0.38}, "agreement": "The methods agree on the sign. In r²SCAN, PBEsol and RPBE the interface binds the guest. They span 0.06 eV, or 14% of the largest."}, "cohesion": {"method": "The cell is parted between its two materials by 13 Å of vacuum, with a dipole correction, and relaxed. The change in the work of separation is the guest's energy on the faces less that in its lowest form at the interface (Rice and Wang's measure), so a positive one strengthens it and a negative one embrittles it. This is ideal brittle parting, with no plasticity, and it matters only as far as the guest gathers there. r²SCAN relaxed 5 of the potential's forms on the faces. The two materials stay joined at the cell's second interface.", "lab_check": "This sort missed its lab check, of the sign of a guest's effect on adhesion. With the guest in the lowest form that counted on either face, r²SCAN (in some cases r²SCAN+rVV10) had the right sign in 12 of 13 cases where it lowers a measured adhesion, and in 6 of 11 where it raises one (3 of 11 before we found values on oxides' faces unsound, and stopped counting them). With the guest kept on the wire's face those were 9 of 13 and 9 of 11. Most of the measurements are loose, and a bare face can be far more reactive than a real one.", "doubts": ["Some of these results are doubtful; see the notes after them."], "with_the_guest_on_the_face_of_the_wire": {"form": "in place of Si, in the outermost plane of the face of NiSi2", "r²SCAN": {"site_without_the_guest": {"neighbours": "2 Ni at a mean 2.33 Å and 2 Si at a mean 2.48 Å"}, "guest_to_neighbours_A": {"Ni": [2.39, 2.41], "Si": [2.53, 2.54]}, "largest_move_of_the_host_A": 0.04, "guest_Bader_charge_e": -0.24, "change_in_work_function_eV": -0.09, "segregation_energy_eV": -2.03}, "change_in_work_of_separation_eV_per_guest": {"r²SCAN": -1.59, "PBEsol": -1.39, "RPBE": -1.35}, "at_this_coverage": {"r²SCAN": {"J_m2": -0.29, "percent_of_the_clean_work": -11.1}}, "agreement": "The methods agree on the sign. In r²SCAN, PBEsol and RPBE it lowers the work of this parting, which may not be the easiest. They span 0.24 eV, or 15% of the largest."}, "with_the_guest_on_the_face_of_the_other_material": "No form there counted, so there's no value, though that parting may be the easier one.", "notes_on_the_results": {"doubts": ["Relaxed again without the guest, the host of the form on the NiSi2 ends in another form, 0.44 eV below the clean parted cell in r²SCAN. The guest's energies there count from that host. If it takes that form only once the guest has gone, they're too high by as much.", "The clean NiSi2 parts more easily within itself, so this isn't where the joint would break, and its own atoms may also gain by staying on the other face.", "So its faces are metastable, and the value of a guest that disturbs them is unsure by up to about 1.4 eV."]}}, "structure": {"about": "The lowest form at the interface, relaxed in r²SCAN, in Å, from the guest outwards. The interface is normal to z.", "cell": [[9.52, 3.298, 0.0], [-7.616, 6.596, 0.0], [-0.098, -0.269, 24.873]], "atoms": "As 0.00 0.00 0.00; Ni 0.00 2.23 0.55; Ni -2.05 -0.93 0.72; Ni 2.22 -0.83 0.60; Ni 0.10 0.21 -2.45; Si -1.87 -0.89 -1.60; Si 2.10 1.42 0.98; Si 2.09 -0.85 -1.69; Si -2.11 1.22 1.71; Si 0.10 2.48 -1.70; Si 1.70 -0.52 2.70; N 0.45 0.59 3.49; Si 0.65 2.23 2.71; Si -1.88 -3.06 -0.05; Si 2.07 -2.99 -0.04; Si -3.75 0.30 -0.07; Si 0.10 -1.95 -3.23; Si -0.31 -2.77 2.60; Si -1.78 1.39 -3.19; Ni 0.16 -3.88 0.63; Si 2.01 1.38 -3.14; Si -1.85 3.55 0.02; Si 4.01 0.40 -0.12; N 1.15 -2.09 3.46; N -1.46 -1.75 3.54; Si 1.96 3.77 -0.06; Ni -1.82 -3.03 -2.48; N -2.43 1.11 3.45; Si 0.13 -4.04 -1.63; Ni 2.04 -3.02 -2.52; Ni -3.67 0.28 -2.48; Ni -3.71 2.44 0.57; Si -4.04 -1.65 1.72; Ni 3.98 0.30 -2.48; Ni -1.81 3.61 -2.45; Si 0.10 0.24 -4.75; Si -3.70 2.49 -1.66; N 3.06 -0.07 3.68; Ni 2.01 3.62 -2.47; Si 3.96 -2.20 1.75; N -0.50 3.36 3.53; Ti -0.04 -1.06 4.84; N 2.09 2.72 3.63; Ti -1.00 1.65 4.79; Si -3.68 -1.91 -3.25; Ti -2.82 -0.58 4.54; Ti 1.94 1.11 4.90; Si 3.93 -1.91 -3.23; N -0.75 -4.32 3.52; N -4.38 -1.24 3.42; Ni 5.63 -0.74 0.82; Ni -5.69 -0.63 0.50; Ti 2.86 -1.74 4.79; Si -5.60 -0.77 -1.73; Ni 0.10 -1.95 -5.58; Si -1.80 -3.03 -4.78; Ni 2.01 1.37 -5.45; Ni -1.78 1.39 -5.54; N 4.09 -2.68 3.48; Si 2.02 -3.02 -4.80; Si -5.60 1.54 1.62; Si -3.68 0.28 -4.78; Si 5.85 -0.84 -1.52; N -1.30 0.02 5.97; Ti -1.94 -3.26 4.83; Si 3.95 0.28 -4.77; Ti 0.99 -3.91 4.73; Si -1.80 3.59 -4.76; N 1.57 -0.58 6.04; Si 2.00 3.59 -4.77; Ti 1.00 3.89 4.89; Ti -3.83 2.14 4.56; N 0.62 2.21 6.04; Si -5.59 1.39 -3.22; N -0.29 -2.76 5.99; Ti 4.74 0.47 4.60; Si -1.78 -0.81 -6.33; N -5.46 1.61 3.40; Si 2.01 -0.81 -6.30; Si 0.14 2.47 -6.30; N -2.26 2.72 5.97; Ni -3.68 -1.91 -5.60; Ni 3.92 -1.92 -5.57; N -3.20 -2.19 5.93; N 3.54 1.63 5.95; N 6.11 -0.67 3.64; N -4.11 0.52 5.85; Ni 0.10 4.68 -5.58; Ti -5.72 -0.05 4.52; Ti 0.32 0.57 7.27; N 2.54 -3.36 5.96; N 4.42 -1.13 5.97; Ti -1.58 -1.63 7.19; Si 0.12 -4.14 -6.34; Ti 1.28 -2.21 7.24; Ti 5.62 -2.26 4.76; Ti -2.52 1.09 7.21; Si -3.69 2.48 -6.33; Si 3.90 2.45 -6.30; Si 7.22 -1.62 2.69; Ti 3.16 -0.04 7.24; Ni 7.65 -1.97 0.63; Ti -0.63 3.28 7.25; Ni -5.59 1.36 -5.56; Ti 2.26 2.73 7.23; Si 0.11 -1.95 -7.90; Si 2.01 1.37 -7.81; Si -1.77 1.39 -7.88; Ti -4.45 -1.11 7.13; Ti -0.61 -4.41 7.22; N 0.02 -1.12 8.45; Si 7.71 -1.91 -3.22; Si 5.81 -0.82 -6.35; N -0.97 1.65 8.50; N 1.91 1.09 8.49; Ti 4.10 -2.79 7.24; Ni 1.99 -0.79 -8.61; Ni -1.76 -0.80 -8.66; N -2.83 -0.52 8.44; Si -3.68 -1.93 -7.91; Ni 0.16 2.47 -8.60; Si 3.90 -1.92 -7.90; N 2.85 -1.69 8.50; Ti -5.39 1.61 7.19; Si 0.10 4.68 -7.91; N -6.92 1.07 5.96; N -1.91 -3.30 8.37; N 0.94 3.82 8.45; N 0.99 -3.92 8.46; Ti 6.01 -0.58 7.20; Si 0.12 0.31 -9.51; N -3.81 2.17 8.52; N 7.28 -1.66 6.01; Ni 0.13 -4.18 -8.66; N 4.76 0.57 8.42; Ni -3.69 2.47 -8.67; Ni 3.89 2.42 -8.60; Si -5.59 1.34 -7.89; Ti -1.17 -0.02 9.75; Ti 1.59 -0.63 9.74; Ti 0.58 2.22 9.73; Si -1.79 -3.03 -9.39; Ti -0.33 -2.88 9.60; Si 1.99 -2.98 -9.37; Si -3.73 0.22 -9.36; Si -1.73 3.57 -9.38; N -5.67 -0.02 8.47; Si 3.88 0.25 -9.52; Ti -3.07 -2.17 9.59; Si 2.04 3.54 -9.51; N 5.65 -2.21 8.46; Ti -2.20 2.81 9.80; Ni 5.79 -0.82 -8.67; Ti 3.55 1.67 9.72; Ti -4.07 0.49 9.78; Ti 2.47 -3.34 9.80; Ti 4.40 -1.02 9.74; N -1.46 -1.71 10.77; N 0.43 0.55 11.00; N -2.45 1.09 10.84; Si 1.95 -0.79 -10.98; N 1.13 -2.28 10.94; Si -1.84 -0.84 -11.05; Si 0.19 2.48 -10.97; N 3.11 0.08 10.99; N -0.62 3.44 10.94; N 2.19 2.63 10.99; N -0.73 -4.50 10.78; N -4.31 -1.20 10.91; Si 0.13 -4.11 -11.06; Ni 0.09 0.33 -11.82; Si -3.70 2.46 -11.00; N 4.07 -2.68 10.84; Si 3.90 2.37 -10.98; Ti -7.03 1.00 9.74; Si 1.91 1.09 11.87; Ni 2.03 -2.95 -11.58; Ti 7.21 -1.59 9.62; Ni -1.79 -3.04 -11.60; Ni -3.78 0.23 -11.56; N -5.43 1.54 10.84; Ni -1.72 3.50 -11.58; Si -0.26 -2.04 12.07; N 6.01 -0.43 10.77; Ni 3.85 0.22 -11.82; Ni 2.08 3.52 -11.82; Si 5.84 -0.87 -11.07; Si -1.95 1.34 -12.36; Si 0.28 4.52 12.09; Si -3.81 -2.50 12.08; Si 4.00 -2.06 -12.36; Si -5.54 1.49 -12.36"}, "notes_on_the_results": {"doubts": ["The clean interface is only metastable. "]}, "run_times": ["relaxations with the learned potential PET-MAD, which propose the guest's sites, 3 runs (96 to 192 atoms): 118 to 752 s each on 16 vCPUs (AMD EPYC, Intel Xeon).", "r²SCAN relaxation, 14 runs (96 to 192 atoms): 94 to 721 s each on 8 vCPUs (AMD EPYC, AMD EPYC 9755, Intel Xeon).", "r²SCAN single point, with a search for lower electronic states, in the DFT code, 2 runs (96 atoms): 442 to 473 s each on 8 vCPUs (AMD EPYC).", "PBEsol stresses of the perfect crystal, for its lattice, in the DFT code (3 atoms): 6 s on 16 vCPUs (AMD EPYC).", "PBEsol single point, with a search for lower electronic states, in the DFT code, 2 runs (96 atoms): 231 to 488 s each on 8 vCPUs (AMD EPYC, Intel Xeon).", "RPBE stresses of the perfect crystal, for its lattice, in the DFT code (3 atoms): 6 s on 16 vCPUs (AMD EPYC).", "RPBE single point, with a search for lower electronic states, in the DFT code, 2 runs (96 atoms): 277 to 326 s each on 8 vCPUs (AMD EPYC, AMD EPYC 9755).", "r²SCAN single point, with a search for lower electronic states, in the DFT code, 9 runs (192 atoms): 832 to 3,638 s each on 16 vCPUs (AMD EPYC, Intel Xeon).", "PBEsol single point, with a search for lower electronic states, in the DFT code, 3 runs (192 atoms): 480 to 879 s each on 16 vCPUs (AMD EPYC, Intel Xeon).", "RPBE single point, with a search for lower electronic states, in the DFT code, 3 runs (192 atoms): 628 to 1,085 s each on 16 vCPUs (AMD EPYC, Intel Xeon).", "r²SCAN relaxation, 6 runs (192 atoms): 282 to 866 s each on 16 vCPUs (AMD EPYC, Intel Xeon).", "r²SCAN relaxation, 2 runs (192 atoms): 15 to 20 s each on one H100.", "r²SCAN single point, with a search for lower electronic states, in the DFT code, 4 runs (192 atoms): 78 to 82 s each on one H100.", "PBEsol single point, with a search for lower electronic states, in the DFT code, 3 runs (192 atoms): 36 s each on one H100.", "RPBE single point, with a search for lower electronic states, in the DFT code, 3 runs (192 atoms): 37 to 39 s each on one H100."]}